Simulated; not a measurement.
{"formula": "Ti4ZnSn", "space_group": "Pmmn", "property": "relaxed structure and formation energy", "method": {"name": "r²SCAN", "program": "dft", "known_error": "On alloys and other crystals with few anions or none in our tests, it missed measured formation enthalpies by 0.05 eV per atom and volumes by 1.5% on average. Its competing phases and elements may have used any of our builds. Put on one zero, their energies agreed within 0.13 meV per atom in nine of ten, but about one magnetic run in fifty ended in another state."}, "notes": ["A learned potential took the relaxation's first steps, and DFT finished it. No distortion of lower symmetry was looked for, except any that an order of spins or orbitals brings, so the crystal may be unstable against one.", "The values with spin–orbit coupling rest on a further run, with no atom moved and the spins started along c. All the others leave it out.", "The hull is built from a list of measured and predicted phases of these elements, in the same method. Most of those were relaxed by a learned potential and then loosely by DFT, which in a few left the potential's cell as it was.", "In our tests the cohesive energies of 22 transition metals missed by 0.4 eV per atom on average, and a compound carries its elements' errors in proportion.", "The states at the Fermi level are averaged over about 0.1 eV.", "A label such as Ti1 counts that element's sites, in the structure's order.", "The formation energy is relative to ω-Ti (lower in r²SCAN than its usual form), hcp Zn and grey Sn.", "Our list of phases has no other structure of this formula, so none was compared.", "r²SCAN puts grey tin, the reference for Sn, about 0.1 eV per atom too far below white tin, the metal (against the real difference in Mehl et al., arXiv:2010.07168). So a metal's formation energy can be about 0.1 eV too high for each Sn atom, as our fit to measured intermetallics also finds, with a wide scatter. That changes its energy above the hull only where elemental Sn is a competing phase."], "caution": "Some of these results are doubtful; see the notes after them.", "values": {"formation_energy_eV_per_atom": -0.215, "energy_above_hull_meV_per_atom": 101, "cohesive_energy_eV_per_atom": 4.13, "band_gap_eV": 0.0, "states_at_fermi_level_per_eV_per_atom": 0.39, "unenhanced_sommerfeld_coefficient_mJ_per_K2_per_mol_of_atoms": 0.91, "density_g_per_cm3": 6.01, "volume_Å3_per_atom": 17.3, "magnetic_order": "antiferromagnetic", "kind_of_order_is_decided_in_this_method": false, "net_moment_μB_per_formula_unit": 0.0, "formation_energy_with_spin_orbit_eV_per_atom": -0.215, "band_gap_with_spin_orbit_eV": 0.0, "states_at_fermi_level_with_spin_orbit_per_eV_per_atom": 0.39, "dimensions_of_bonding": 3, "is_polar": false, "nearest_neighbours_Å": {"Ti–Zn": 2.61, "Ti–Ti": 2.64, "Zn–Sn": 2.64}, "neighbours": {"Ti1": "4 Zn (2 at 2.61 and 2 at 2.81 Å) and 7 Ti (1 at 2.64, 2 at 2.93 and 4 at 2.96 Å)", "Ti2": "7 Ti (1 at 2.64, 4 at 3.05 and 2 at 3.09 Å) and 4 Sn (2 at 2.75 and 2 at 2.81 Å)", "Ti3": "8 Ti at 2.75 to 3.09 Å, 3 Zn (1 at 2.77 and 2 at 3.06 Å) and 3 Sn (2 at 3.01 and 1 at 3.20 Å)", "Zn": "10 Ti at 2.61 to 3.06 Å and 1 Sn at 2.64 Å", "Sn": "1 Zn at 2.64 Å and 10 Ti at 2.75 to 3.20 Å"}, "shortest_distances_of_other_pairs_Å": {"Zn–Zn": 3.79, "Sn–Sn": 3.99}, "lowest_mixture_of_other_formulas": [{"formula": "Ti3Sn", "space_group": "Pm-3n", "share_of_atoms": 0.667, "formation_energy_eV_per_atom": -0.344, "structure_is_by_analogy": true}, {"formula": "TiZn", "space_group": "P4/mmm", "share_of_atoms": 0.333, "formation_energy_eV_per_atom": -0.263, "structure_is_by_analogy": true}], "energy_above_that_mixture_meV_per_atom": 101}, "structure": {"origin_choice": 2, "cell": {"a": 4.654, "b": 5.621, "c": 7.934}, "sites": [["Ti", "2a", 0.25, 0.25, 0.0844], ["Ti", "2a", 0.25, 0.25, 0.4171], ["Ti", "4e", 0.25, 0.5054, 0.7621], ["Zn", "2b", 0.25, 0.75, 0.0648], ["Sn", "2b", 0.25, 0.75, 0.3975]], "relaxed_in": "r²SCAN", "before_relaxation": {"source": "a calculated one from the Alexandria database", "space_group": "Pmmn", "origin_choice": 2, "cell": {"a": 4.685, "b": 5.647, "c": 7.907}, "sites": [["Ti", "2a", 0.25, 0.25, 0.0805], ["Ti", "2a", 0.25, 0.25, 0.4109], ["Ti", "4e", 0.25, 0.506, 0.7641], ["Zn", "2b", 0.25, 0.75, 0.0684], ["Sn", "2b", 0.25, 0.75, 0.403]]}}, "notes_on_the_results": {"notes": ["The magnetic order is undecided, since the lowest states are too close to rank with confidence. Only some starts reach its moments, and DFT often gives such a metal moments that the real one lacks, so this one's may not be real."]}, "run_times": {"relaxation_and_ground_state": ["The learned potential PET-MAD, first guess at the structure, which DFT may not use (12 atoms): 12 s on 4 vCPUs (AMD EPYC).", "r²SCAN single point, 11 runs (12 atoms): from 14 s (180 k-points, light settings) to 95 s (180 k-points, spin-polarised, light settings) on 4 vCPUs (Intel Xeon), summing to 7.9 min.", "r²SCAN single point, 13 runs: from 10 s (12 atoms, 180 k-points, spin-polarised, light settings) to 69 s (24 atoms, 224 k-points, spin-polarised) on 16 vCPUs, summing to 8.1 min.", "r²SCAN relaxation, 6 runs (spin-polarised): from 37 s to 93 s (both of those: 12 atoms, 180 k-points, 6 steps) on 16 vCPUs, summing to 6.2 min.", "r²SCAN single point with band energies (12 atoms, 448 k-points, bands at 206 k-points, spin-polarised): 88 s on 16 vCPUs (Intel Xeon).", "r²SCAN single point with density of states (12 atoms, 108 k-points, 864-point k-mesh for the density of states, spin-polarised): 52 s on 16 vCPUs (Intel Xeon).", "r²SCAN+SOC single point with density of states (12 atoms, 108 k-points, 864-point k-mesh for the density of states): 1.7 min on 16 vCPUs (Intel Xeon).", "Together these used 5.4 vCPU-hours."]}}